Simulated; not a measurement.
{"formula": "Fr2AgCmCl6", "space_group": "Fm-3m", "property": "lattice thermal conductivity", "of": {"temperature_K": 300}, "method": {"name": "the phonons' Boltzmann equation with three-phonon, four-phonon and isotope scattering but none by spins, and wave-like tunnelling between branches, on forces from r²SCAN+rVV10", "program": "The DFT code, phono3py 4.13 and FourPhonon 1.3, with our own scripts for the force constants", "known_error": "In our tests near 300 K, some in PBEsol, crystals that were too anharmonic for this method or had imaginary modes came out at 0.3 to 4 times the measured value."}, "notes": ["The crystal is taken as perfectly ordered, and any mixing of its elements on one kind of site, as in a solid solution, would usually lower the conductivity, and greatly if their masses differ widely.", "The forces are those of the ferromagnetic state that was calculated, at 0 K. Heat that the spins carry is left out, and so is their scattering of phonons. That scattering would lower the lattice's part, above all where the spins are disordered. In our test at 300 K, MnF₂, MnO and MnTe, and NiO and Fe₂O₃ with a U, came out at 0.7 to 1.4 times their measured conductivities, but Cr₂O₃ at 3.4 times.", "Fr and Cm are each taken as one isotope, and the defects that radioactive decay leaves in a real crystal, which lower its conductivity, are left out.", "Wavevectors q are in the reciprocal axes of the conventional cell.", "The vibrations are calculated without spin–orbit coupling, which can shift them with such heavy atoms.", "We haven't tested the vibrations of any compound of Np, Pu, Am or Cm against measurement.", "The remaining notes are on the crystal's structure and ground state.", "Nearly all the compounds of Cm and Fr from which the hull is built are copies of like elements' compounds, so a missing competing phase is likelier than usual.", "The gap of a halide in r²SCAN+rVV10 is typically 25 to 35% too narrow, by our tests.", "With spin–orbit coupling a gap in r²SCAN+rVV10 is usually too narrow, so it needn't be nearer the real one than the gap without.", "r²SCAN+rVV10 can choose the wrong magnetic order, or give one to a crystal that really has none."], "caution": "Some of these results are doubtful; see the notes after them.", "values": {"conductivity_W_per_m_K": null}, "structure": {"cell": {"a": 10.779}, "sites": [["Fr", "8c", 0.25, 0.25, 0.25], ["Ag", "4a", 0, 0, 0], ["Cm", "4b", 0.5, 0.5, 0.5], ["Cl", "24e", 0.2509, 0, 0]], "relaxed_in": "r²SCAN+rVV10", "starting_structure": "a guess, made by putting other elements into another crystal's structure, with its cell estimated from like compounds, by learned potentials and a fit to DFT's volumes"}, "ground_state": {"method": "r²SCAN+rVV10", "program": "dft", "energy_above_hull_meV_per_atom": 0, "magnetic_order": "ferromagnetic", "kind_of_order_is_decided_in_this_method": false}, "notes_on_the_results": {"notes": ["The conductivity isn't settled, since at 300 K the calculated widths of its phonons are on average 14.8% of their frequencies, and we trust this perturbation theory only up to 8%. Without four-phonon scattering, whose calculated rates are unsure once they are so high, the mean width would be 9.8%. The fitted force constants give no imaginary phonon.", "The solution itself came to 0.41 W/(m K), as a mean over directions. That and the figures below may be far off, and count as no values. In our tests, crystals that were too anharmonic mostly came out at 0.4 to 0.9 times their measured conductivities, but CuI at 4 times. The force constants were fitted to the forces in 52 randomly displaced supercells, with Born charges found by perturbation theory with PBEsol+U, on the crystal as relaxed in that, with a U of 4 eV on Cm.", "The heat capacity is 1.28 MJ/(m³ K). In displacements as large as classical thermal motion's, the cubic forces are 27% of the harmonic ones. The strongest bonds set that figure, which says little of a loosely held atom. Over all the modes, most of which carry little heat, the phonons' widths are on average 14.8% of their frequencies, and would be 9.8% without four-phonon scattering. Four-phonon collisions make 28% of the scattering of those that carry the heat.", "Half of the heat is carried by phonons below 30 cm⁻¹, and nine tenths below 110, in a spectrum that reaches 296 and whose widest gap runs from 125 to 212. Half is carried by free paths of over 2.1 nm, in modes that hold 2.8% of the heat capacity. Half is carried by phonons that are faster than 1.3 km/s, and half by those that live longer than 1.8 ps. These medians follow whichever modes still carry the heat, so more scattering can raise them.", "By frequency, in steps of 25 cm⁻¹ from zero, the shares of the heat are 39, 24, 19, 6, 2, 0, 0, 0, 3 and 3%, with 3% above 250. By branch, counted from the lowest at each wavevector, the first 6 carry 16, 16, 21, 0, 0 and 1%, and the other 24 together 47%.", "These are the 8 modes with the largest shares of the heat on this mesh of 729 wavevectors, each with its number of equivalent wavevectors, its frequency, speed and lifetime, and their joint share: branch 3 at q = (1/9, 1/9, 1/9), ×8, 16 cm⁻¹, 2.6 km/s, 12 ps, 9.2%; branch 3 at q = (2/9, 0, 0), ×6, 20 cm⁻¹, 2.5 km/s, 8.3 ps, 3.7%; branch 3 at q = (2/9, 2/9, 0), ×12, 26 cm⁻¹, 2.1 km/s, 5.3 ps, 2.9%; branch 2 at q = (1/9, 1/9, 1/9), ×8, 9 cm⁻¹, 1.5 km/s, 12 ps, 2.9%; branch 1 at q = (1/9, 1/9, 1/9), ×8, 9 cm⁻¹, 1.5 km/s, 12 ps, 2.9%; branch 3 at q = (1/3, 1/9, 1/9), ×24, 29 cm⁻¹, 1.8 km/s, 3.9 ps, 2.7%; branch 2 at q = (1/3, 1/9, 1/9), ×24, 16 cm⁻¹, 1.3 km/s, 6.2 ps, 2.5%; branch 1 at q = (1/3, 1/9, 1/9), ×24, 15 cm⁻¹, 1.2 km/s, 5.6 ps, 2.0%. The modes nearest Γ also stand for the longer waves that the mesh misses, so their shares, and those of the lowest frequencies, depend on the mesh. The four-phonon rates are sampled at random, so the lifetime and share of a mode that is scattered mostly that way can be far off.", "It would be 30% higher without four-phonon scattering, 1% higher with one isotope of each element, and the same by relaxation times, which treat every collision as resisting the flow. Tunnelling between modes gives 39% of it, or 0.16 W/(m K), which is left out of the shares of the heat above. Our own correction for the longest sound waves, which phono3py's mesh samples poorly, gives 7% of the conductivity. In grains of 100 nm, whose walls scatter every phonon, it is 0.39 W/(m K), or 95% as much. That includes 0.16 W/(m K) of tunnelling, which was calculated again with the walls' scattering added to the modes' widths. Of the heat in those grains, tunnelling aside, half is carried below 39 cm⁻¹ and nine tenths below 213, and the lowest three branches carry 49%. Tunnelling isn't calculated again for the mean values without four-phonon scattering and with one isotope of each element, but is held at 0.16 W/(m K).", "By the fitted force constants, the lowest optical mode at Γ is 34 cm⁻¹, with 100% of its kinetic energy on Cl; and the lowest mode of the waves that double the cell, at L, is 28 cm⁻¹, moving the atoms mostly across the wavevector, with 72% of its kinetic energy on Fr, 15% on Cm and 13% on Cl. Under 40 cm⁻¹ the fit can be off by tens of cm⁻¹, and can hide a weak instability. A mode can be low because its atoms are heavy, so these shares needn't show which atom is held most loosely.", "At 300 K its phonons are strongly damped. Heat then also shifts their frequencies, which is left out, and can change the value by a third or more.", "A separate calculation of its harmonic spectrum, by frozen waves, found no imaginary mode at its own wavevectors.", "The remaining notes are on the crystal's structure and ground state.", "The magnetic order is undecided, since the lowest states are too close to rank with confidence. The spins lie 7.6 Å or more apart and hardly couple, so they would be paramagnetic at all but the lowest temperatures."]}, "run_times": {"this_property": ["Drawing of randomly displaced supercells: 1 s on 4 vCPUs (Intel Xeon).", "r²SCAN+rVV10 single point, 56 runs (spin-polarised): from 54 s (30 atoms, 4 k-points) to 7.1 min (40 atoms, 2 k-points) on 16 vCPUs, summing to 2.6 h.", "PBEsol+U single point, 2 runs (10 atoms, spin-polarised): 16 s (3×3×3 k-mesh) and 21 s (5×5×5 k-mesh) on 4 vCPUs (Intel Xeon).", "PBEsol+U relaxation (10 atoms, 3×3×3 k-mesh, spin-polarised, 5 steps): 35 s on 4 vCPUs (Intel Xeon).", "PBEsol+U single point with band energies, 6 runs (10 atoms, 5×5×5 k-mesh, spin-polarised): from 15 s (bands at 15 k-points) to 40 s (bands at 21 k-points) on 4 vCPUs (Intel Xeon), summing to 2.8 min.", "PBEsol+U DFPT permittivity and Born charges with their ground state (10 atoms, 3×3×3 k-mesh, 4×4×4 k-mesh for the field's response in a reduced basis, spin-polarised): 4.4 min on 4 vCPUs (Intel Xeon).", "phono3py and FourPhonon, phonon Boltzmann transport with three-phonon scattering and randomly sampled four-phonon processes, after a fit of force constants to given forces (10 atoms, 729 three-phonon q-points): 59 s on 16 vCPUs (AMD EPYC).", "Together these used 42 vCPU-hours."]}}